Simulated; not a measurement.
{"formula": "Ba2PdAl", "space_group": "R3m", "property": "magnetic ground state among collinear orders", "method": {"name": "r²SCAN+rVV10", "program": "dft", "known_error": "On metals with no moment on V to Ni or in an f shell in our tests, it told rightly whether a magnet has a net moment or is an antiferromagnet in 4 of 7, gave moments to 7 of 18 that have no magnetic order, and made weak magnets' moments several times too large. Its competing phases and elements may have used any of our builds. Put on one zero, their energies agreed within 0.13 meV per atom in nine of ten, but about one magnetic run in fifty ended in another state."}, "notes": ["The moments are spins alone, and a site's is that within a sphere whose radius is about 0.4 of its atom's shortest bond.", "A label such as Ba1 counts that element's sites, in the structure's order.", "r²SCAN+rVV10 can give a metal moments that are too large, or that the real one lacks, and can choose the wrong order."], "caution": "Some of these results are doubtful; see the notes after them.", "values": {"magnetic_order": "ferromagnetic", "kind_of_order_is_decided_in_this_method": false, "net_moment_μB_per_formula_unit": 0.75, "magnetisation_T": 0.057, "site_moments_μB": {"Ba1": 0.06, "Ba2": 0.06, "Pd": 0.07, "Al": 0.04}, "spin_polarisation_at_fermi_level_percent": -36, "list_of_orders": [{"order": "parallel spins", "energy_meV_per_magnetic_atom": 0}, {"order": "no moments", "energy_meV_per_magnetic_atom": 35}]}, "structure": {"cell": {"a": 4.472, "c": 26.468}, "sites": [["Ba", "3a", 0, 0, 0], ["Ba", "3a", 0, 0, 0.1713], ["Pd", "3a", 0, 0, 0.4189], ["Al", "3a", 0, 0, 0.7524]], "relaxed_in": "r²SCAN+rVV10", "starting_structure": "a calculated one from the Alexandria database"}, "ground_state": {"method": "r²SCAN+rVV10", "program": "dft", "energy_above_hull_meV_per_atom": 38}, "notes_on_the_results": {"notes": ["By their coarse meshes of k-points, the list's energies can be several meV off.", "The polarisation is averaged over about 0.1 eV, and is negative since it favours the minority spin.", "The magnetic order is undecided, since no order with opposed spins was tried. The values are for parallel spins.", "This is the lowest state found from two collinear starts. The list's distances and energies, per Pd, are from rougher runs with fewer k-points, on the structure relaxed from parallel spins. With the two compared states relaxed and with the full k-points, the best other state lies 29 meV per Pd higher. Most of the moment lies outside the spheres of the atoms that count as magnetic, so these energies aren't couplings between those atoms' spins."]}}